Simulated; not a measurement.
{"formula": "InSnF3", "space_group": "Cmcm", "property": "electronic permittivity and Born charges", "method": {"name": "HSE06 perturbation theory, with the ions held, on the structure from r²SCAN+rVV10", "program": "dft", "known_error": "In our tests of HSE06 on 19 crystals without moments, the electronic permittivity was typically 2% from the measured one, and at worst 35% too low."}, "notes": ["The indices and the reflectance, at normal incidence, hold well below the gap and above the vibrations, and the polarisability is by Clausius and Mossotti's relation. A single permittivity is a mean over directions, and the single index and the reflectance follow from the mean electronic permittivity. The principal indices are listed lowest first, and the birefringence is their spread.", "Tensors have x along a and y in the plane of a and b, and a Born tensor is that of the atom at its site's listed position, with a row for each direction of the field. An element's sites are numbered in the structure's order.", "The values leave out spin–orbit coupling.", "The remaining notes are on the crystal's structure and ground state.", "The gap of a halide in r²SCAN+rVV10 is typically 25 to 35% too narrow, by our tests."], "caution": "Some of these results are doubtful; see the notes after them.", "values": {"electronic_permittivity": 4.26, "refractive_index": 2.07, "principal_refractive_indices": [2.003, 2.008, 2.179], "birefringence": 0.176, "reflectance_below_the_gap": 0.121, "electronic_polarisability_Å3_per_formula_unit": 11.5, "electronic_permittivity_tensor": [[4.01, 0, 0], [0, 4.03, 0], [0, 0, 4.75]], "born_charges_e": [{"site": "In", "mean": 2.03, "tensor": [[1.82, 0, 0], [0, 2.15, 0], [0, 0, 2.14]]}, {"site": "Sn", "mean": 3.02, "tensor": [[3.74, 0, 0], [0, 3.25, 0], [0, 0, 2.06]]}, {"site": "F1", "mean": -1.65, "tensor": [[-3.15, 0, 0], [0, -0.93, 0], [0, 0, -0.88]]}, {"site": "F2", "mean": -1.7, "tensor": [[-1.2, 0, 0], [0, -2.24, 0], [0, -0.46, -1.66]]}]}, "structure": {"cell": {"a": 4.329, "b": 14.129, "c": 6.049}, "sites": [["In", "4c", 0, 0.1669, 0.25], ["Sn", "4c", 0, 0.4262, 0.25], ["F", "4c", 0, 0.8889, 0.25], ["F", "8f", 0, 0.315, 0.0282]], "relaxed_in": "r²SCAN+rVV10", "starting_structure": "a calculated one from the Alexandria database"}, "ground_state": {"method": "r²SCAN+rVV10", "program": "dft", "energy_above_hull_meV_per_atom": 106, "magnetic_order": "none"}, "notes_on_the_results": {"notes": ["Light that passes straight through the layers has indices of 2.003 and 2.179, which differ by 0.176.", "The structure's stability wasn't tested in HSE06. In r²SCAN+rVV10 a vibration at Γ is imaginary, at 38i cm⁻¹."]}, "run_times": {"this_property": ["HSE06 single point (10 atoms, 24 k-points): 15 s on 16 vCPUs (Intel Xeon).", "HSE06 DFPT permittivity and Born charges with their ground state (10 atoms, 24 k-points, further k-points of its own for the field's response): 88 s on 16 vCPUs (Intel Xeon).", "Together these used 27 vCPU-minutes."]}}